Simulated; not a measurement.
{"film": "amorphous In–Al–Zn oxide (In:Al:Zn = 3:1:2)", "defect": "one added H", "series": "Added H atoms in amorphous In–Al–Zn oxide (In:Al:Zn = 3:1:2), from site to site", "method": "Plane-wave PAW DFT in our DFT code, at the one k-point (¼, ¼, ¼) and at the film's own fixed lattice. r²SCAN found the structures, with the middle of a smooth cutoff at 330 eV in the searches and then at 540 eV. HSE06, DD-PBE0 and HISS are single points at those structures, at 510 eV. DD-PBE0 has 1/ε∞ = 0.274 of exact exchange, by the film's calculated ε∞, and HISS is a double range-separated hybrid. An even number of electrons was relaxed without spin, and then tested for a lower magnetic state in r²SCAN, but in the hybrids only at saddles with a narrow gap. \"HSE06, relaxed\" is no single point, but has each structure converged again in HSE06. At each charge DFT relaxed starting structures about the site, and for a full shell that stayed there a learned potential proposed more. The lowest form at the site was taken, which needn't be the lowest in the cell. Where hops were searched, it then settled, step by step, into any lower minimum that it reaches with its electrons kept, either over less than 0.2 eV or, if that minimum is no hop away, by a way no higher than its lowest hop. Values are for the settled form unless they say otherwise. H was searched throughout one sphere, of radius 3.5 Å about an O, so its forms lie at different places. At +1 it's a hydroxyl. At −1 it was searched as H⁻ on metal, and separately as a hydroxyl beside two electrons that metals trap within 4.2 Å of the H, and a level takes the lower of those in each method unless it says otherwise. That second search mostly began by drawing two metals together as the O between them made way, or by making room for a lone pair on any Sn, Sb or Ge. It had no learned potential, hops or settling, so how fast its form arises is unknown, and charge 0 wasn't started from it. A formation energy has the Fermi level at the conduction edge, counts O from ½O₂ and H from ½H₂ at rest, and has Kumagai and Oba's correction for a charge's images. A level (q/q′) is the Fermi level at which those charges tie. Levels are counted from the same method's conduction edge in the perfect cell, with its atoms at rest, so a negative one is in the gap and a positive one in the band. That edge is at Γ, from a 2×2×2 mesh. Electrons that spread over more than a quarter of the atoms are the band's, and give no value. Atoms' shares and charges, lengths and harmonic wavenumbers are r²SCAN's. A free energy adds the ideal gas and three modes for each atom that comes or goes, and no other change in the film's vibrations or edges. To see whether the glass itself had relaxed, each full shell's form was undone, with any missing O put back in the best of up to 25 holes. A form one hop away wasn't, and may include such a gain. It's the end of one of the lowest few hops, and others may end lower. A metal counts as bonded to O and to H within 2.65 and 2.45 Å for In, 2.35 and 2.2 Å for Al and 2.5 and 2.25 Å for Zn. A bond to O is broken or made if it passes that by 0.15 Å on both sides. Coordinates are in Å from the O, the vacant site, the H or the middle of two H.", "film's_making": "The film is modelled by 6 cubic and periodic cells of 154 atoms, with no surface and no hydrogen of their own. They're fully oxidised (In at +3, Al at +3, Zn at +2), so no cation dopes them, and they have no carriers. A learned potential cooled each from a melt, at 30 K/ps from 1,900 to 700 K, at no pressure. Its cations began mixed at random, and cells so small can't show whether they would separate. r²SCAN relaxed the cells to zero pressure, though a cube keeps a shear stress, mostly of 1 to 2 GPa, and aged them: it put a vacancy (neutral, and +2) or a proton at each O, or a hydride beside each metal atom, relaxed, undid that and relaxed again, and kept forms that were over 0.04 eV lower with no O–O or metal–metal bond. A wider search can still find lower ones. A sputtered or ALD film isn't made so, and its structure may differ.", "known_errors": "A random sample of defects was repeated, across some tens of amorphous oxides of In or Sn with various other cations. At the same structures, 34 r²SCAN levels differed in VASP by 0.03 eV, and 70 formation energies by 0.05 (root mean squares; 2 and 4% of the gap). From each method's conduction edge, 136 levels lay on average 0.53 eV higher in r²SCAN than in the RPA with G₀W₀'s edge, and 0.38 higher in HSE06 (20 and 14% of G₀W₀'s gap). DD-PBE0's and HISS's differed from the RPA's by 2 and 4% of it (root mean squares), though their gaps are 19 and 23% wider. None of those was a one-electron level, or that of a hydroxyl's own search. At 16 sites in ten oxides with other cations than In, Ga and Zn, about 50% more starts were added to r²SCAN's search for a hydroxyl at −1. Fourteen kept their energy within 0.05 eV. One came out 0.09 eV higher, and one 0.74 lower, which lowers its level by about a third of r²SCAN's gap. The following tests are of the same methods in amorphous In–Ga–Zn oxides. At 34 sites r²SCAN's search was repeated with twice the effort and another seed. Of their 60 forms, 49 kept their energy within 0.05 eV. Seven came out lower, by up to 0.4 eV (about 30% of r²SCAN's gap), and four higher, by up to 0.75. Forms in five compositions were relaxed again in cells eight times as large, in r²SCAN at the lower cutoff and with no new search. Some bare vacancies then gave their electrons to the band, and fell by 0.4 to 1.5 eV (30% of r²SCAN's gap or more), so the small cell can hold forms that a film wouldn't. They were all three neutral ones whose filled level lay within 0.3 eV of the conduction edge, three of 13 from there to 0.7, and seven of nine at +1 within 0.6, but none of 13 deeper forms. With electrons kept at the defect, 39 levels moved by 0.05 eV (root mean square; 4% of that gap), and 81 formation energies by 0.06, but 20 others, in which more than five atoms move over 0.5 Å, by 0.18 (15%). Those tests were made before the hydroxyl was searched at −1. With about twice the starts its energy stayed within 0.05 eV at 17 of 24 sites, fell at six, by up to 0.3 eV (about 25% of r²SCAN's gap), and rose at one, by 0.4. A site then also starts from the whole cell's other minima, which lowered about one in eight, by a median of 0.3 eV and up to 1.2. Others may be missed by as much. In cells eight times as large, 20 forms with two electrons trapped beside one H were relaxed again too. Five of the nine whose filled level lay over r²SCAN's conduction edge or within 0.3 eV of it gave them to the band, but none of 11 deeper ones. With their electrons kept, their levels moved by 0.05 eV (root mean square; 3% of r²SCAN's gap). With the hydroxyl, 13 r²SCAN levels differed in VASP by 0.02 eV (2% of the gap), and 11 lay on average 0.57 eV over the RPA's, HSE06's 0.36 over, DD-PBE0's 0.04 under and HISS's 0.06 over (19, 12, 1 and 2% of G₀W₀'s gap). The correction for images puts its whole charge at the H, which by a model of two point charges lowers its level by about 0.02 eV.", "lab_check": "Nothing that this method gives for defects in this film has been checked against measurements. Against six measured amorphous oxides with Sn or Mg, HSE06's gaps were on average 31% too narrow, and HISS's and DD-PBE0's 12 and 15% off (root mean squares). What follows is of the same method in oxides of In, Ga and Zn alone. We found no measured thermodynamic level or formation energy of this defect in an amorphous film, so those and their trends with composition are unchecked. r²SCAN and HSE06 make H a shallow donor in crystalline ZnO, In₂O₃ and β-Ga₂O₃, as H or muonium is observed to be, while DD-PBE0 and HISS put its (+1/−1) level 0.3 eV under β-Ga₂O₃'s conduction edge. In dense amorphous InGaZnO₄ each method makes the lowest H⁺ stabler than the lowest H⁻ up to the conduction edge, in all eight cells, and in HSE06 no neutral atom was stable at any of 58 sites, as measured carriers and muons imply. A hydroxyl beside two trapped electrons, which was searched after that check, is stabler than the cell's lowest H⁺ at the edge in one of them in DD-PBE0 and HISS, and in none in r²SCAN or HSE06. With no bar set, H⁻'s filled level there (at the 50 or so sites where it stood out from the valence band) was on average 27% shallower in HSE06 than a measured state that grows with H but may be OH's, and 3 to 6% deeper in HISS and DD-PBE0. Five of hydrogen's harmonic wavenumbers in crystalline ZnO and In₂O₃ were 5.3% from measured ones in r²SCAN (root mean square, with the stretches' anharmonicity taken out), which just misses our bar of 5%. HSE06's gap of amorphous InGaZnO₄ is 21% under measured ones, and DD-PBE0's and HISS's are 8 to 9% over.", "cell": {"atoms": "In33 Al11 Zn22 O88", "side_Å": 12.61, "film's_density_g/cm³": 5.88}, "site": "cell 5, site 66, an O that was chosen at random, apart from its cell's others", "cell's_gap_eV": {"r²SCAN": 1.46, "HSE06": 2.54, "DD-PBE0": 3.46, "HISS": 3.43, "HSE06, relaxed": 2.64}, "calculated_static_permittivity_in_the_correction": 13.8, "charges": [{"charge": "+1", "starting_structures": "55, of which 21 went to another place or bonding", "hydrogen_is": "a hydroxyl", "hydrogen": [{"nearest_O_Å": 0.971, "next_O_Å": 2.63, "between_those_O_Å": 3.41, "nearest_O's_metals": "Zn at 1.99 Å (4 O), In at 2.23 Å (6 O), In at 2.50 Å (7 O)", "Bader_charge_e": 0.59}], "from_the_chosen_site_Å": 4.16, "film's_change": {"furthest_move": "Zn by 1.72 Å", "move_over_0.5_Å": "1 Zn", "bonds_broken": "2 Zn–O", "bonds_made": "3 Zn–O"}, "atoms_within_3.5_Å_xyz": "H 0.00 0.00 0.00; O 0.67 0.49 0.51; Zn 2.54 -0.15 0.33; O -1.05 -2.42 -0.01; O -2.21 -0.03 -1.48; O -1.71 -0.23 2.07; In 0.32 2.69 0.40; Zn -2.74 0.40 0.39; In 0.41 -0.39 2.84; Zn 0.77 -2.92 0.32; O -1.72 2.36 1.14; O 2.60 -2.08 0.25", "H's_wavenumbers_cm⁻¹": [3658, 904, 681], "formation_energy_eV": {"r²SCAN": -0.64, "HSE06": -0.41, "DD-PBE0": -0.01, "HISS": 0.02, "HSE06, relaxed": -0.32}, "of_which_the_images'_correction_in_r²SCAN_eV": 0.1, "to_add_for_a_free_energy_eV": {"for its H, against 0.05 bar of H₂": {"100 °C": 0.44}}}, {"charge": "0", "searched_without": "any start from the hydroxyl beside trapped electrons, which with one electron may be a form too, and the lowest", "starting_structures": "2, of which 1 gave electrons to the conduction band", "hydrogen_is": "H on metal", "hydrogen": [{"nearest_O_Å": 2.192, "its_metals": "Zn at 1.62 Å (4 O), Zn at 1.69 Å (4 O)", "Bader_charge_e": -0.21}], "from_the_chosen_site_Å": 2.49, "film's_change": {"furthest_move": "O by 0.55 Å", "move_over_0.5_Å": "2 O", "bonds_broken": "1 In–O and 1 Zn–O"}, "formation_energy_eV": {"r²SCAN": 2.04, "HSE06": 2.4, "DD-PBE0": 2.44, "HISS": 2.55, "HSE06, relaxed": 2.38}}, {"charge": "−1", "searched_as": "H⁻ on metal", "starting_structures": "45, of which 13 went to another place or bonding and 1 gave electrons to the conduction band", "hydrogen_is": "H on metal", "hydrogen": [{"nearest_O_Å": 2.313, "its_metals": "Zn at 1.57 Å (4 O), Zn at 1.66 Å (4 O)", "Bader_charge_e": -0.4}], "from_the_chosen_site_Å": 2.4, "film's_change": {"furthest_move": "O by 0.59 Å", "move_over_0.5_Å": "1 O", "bonds_broken": "1 Zn–O"}, "atoms_within_3.5_Å_xyz": "H 0.00 0.00 0.00; Zn 0.55 -0.15 -1.46; Zn 1.08 -0.31 1.23; O -1.55 0.54 -1.63; O -0.36 0.72 2.35; O 2.33 1.09 0.44; O 0.79 -2.26 1.04; Zn -2.72 -0.55 -0.52; O -2.28 -1.22 1.45; O -0.01 -2.06 -2.20; Al -1.72 2.22 -1.09; O -0.37 3.11 -0.25; O 2.33 -1.19 -1.94; Al -1.73 -0.22 2.85; O 0.79 0.64 -3.24; In 1.60 -2.87 -0.94", "H's_wavenumbers_cm⁻¹": [1853, 1232, 467], "highest_filled_Kohn–Sham_level_with_over_8%_on_H,_where_near_or_over_the_valence_edge_eV": {"r²SCAN": -0.85, "HSE06": -1.8, "DD-PBE0": -2.7, "HISS": -2.57, "HSE06, relaxed": -1.9}, "formation_energy_eV": {"r²SCAN": 1.2, "HSE06": 1.01, "DD-PBE0": 0.59, "HISS": 0.56, "HSE06, relaxed": 0.96}, "of_which_the_images'_correction_in_r²SCAN_eV": 0.11, "a_lower_form_one_hop_away": {"hop": "H moves among the metals", "barrier_in_r²SCAN_eV": 1.01, "formation_energy_eV": {"r²SCAN": 0.99, "HSE06": 0.87, "DD-PBE0": 0.46, "HISS": 0.52, "HSE06, relaxed": 0.83}}, "to_add_for_a_free_energy_eV": {"for its H, against 0.05 bar of H₂": {"100 °C": 0.33, "250 °C": 0.45}}}, {"charge": "−1", "searched_as": "a hydroxyl beside two trapped electrons", "starting_structures": "99, of which 28 went to another place or bonding, 35 gave electrons to the conduction band and 4 trapped their charge elsewhere in the film", "hydrogen_is": "a hydroxyl", "hydrogen": [{"nearest_O_Å": 1.0, "next_O_Å": 1.65, "between_those_O_Å": 2.64, "nearest_O's_metals": "Zn at 2.03 Å (5 O), Zn at 2.04 Å (3 O), In at 2.25 Å (6 O)", "Bader_charge_e": 0.64}], "trapped_electrons": {"of_the_highest_filled_level": "In with 3 O has 22% (and gains 0.76 e), Zn with 3 O has 15% (and gains 0.29 e)", "closest_of_those_metals": "In–Zn at 2.53 Å, against 4.10 in the perfect film"}, "from_the_chosen_site_Å": 1.61, "film's_change": {"furthest_move": "Zn by 2.07 Å", "move_over_0.5_Å": "1 Zn and 3 O", "bonds_broken": "4 In–O and 2 Zn–O", "bonds_made": "2 Zn–O"}, "atoms_within_3.5_Å_xyz": "H 0.00 0.00 0.00; O 0.72 0.12 -0.69; O -1.08 0.07 1.24; Zn 0.12 -0.91 -2.34; Al -0.84 1.61 1.90; O 0.75 2.16 1.35; Zn 2.35 -1.10 -0.60; In 1.26 2.28 -0.93; O -0.84 2.42 -1.16; O -1.79 -0.28 -2.31; In 2.35 0.73 1.70; O 0.33 -3.04 0.03; Al -2.25 -1.00 1.88; O 2.50 -1.37 1.36; Al -2.14 1.42 -1.91", "H's_wavenumbers_cm⁻¹": [3026, 1140, 1004], "trapped_electrons'_Kohn–Sham_level_eV": {"r²SCAN": -0.26, "HSE06": -0.81, "DD-PBE0": -1.63, "HISS": -1.27, "HSE06, relaxed": -0.96}, "formation_energy_eV": {"r²SCAN": 0.71, "HSE06": 0.33, "DD-PBE0": -0.07, "HISS": -0.01, "HSE06, relaxed": 0.29}, "of_which_the_images'_correction_in_r²SCAN_eV": 0.07, "to_add_for_a_free_energy_eV": {"for its H, against 0.05 bar of H₂": {"100 °C": 0.44}}, "relaxed_at_+1,_in_r²SCAN_at_the_lower_cutoff": {"over_the_form_given_at_+1_eV": 0.51, "film's_furthest_atom_from_its_first_place_Å": 1.36}}], "level_(+1/−1)_from_the_conduction_edge_eV": {"r²SCAN": 0.68, "HSE06": 0.37, "DD-PBE0": -0.03, "HISS": -0.02, "HSE06, relaxed": 0.31}, "that_level_with_each_form_at_−1_eV": {"searched as H⁻ on metal": {"r²SCAN": 0.92, "HSE06": 0.71, "DD-PBE0": 0.3, "HISS": 0.27, "HSE06, relaxed": 0.64}, "searched as a hydroxyl beside two trapped electrons": {"r²SCAN": 0.68, "HSE06": 0.37, "DD-PBE0": -0.03, "HISS": -0.02, "HSE06, relaxed": 0.31}}, "that_level_with_the_lower_forms_one_hop_away_eV": {"r²SCAN": 0.68, "HSE06": 0.37, "DD-PBE0": -0.03, "HISS": -0.02, "HSE06, relaxed": 0.31}, "stable_charge_at_the_conduction_edge,_before_any_hop": {"r²SCAN": "+1", "HSE06": "+1", "DD-PBE0": "−1", "HISS": "−1", "HSE06, relaxed": "+1"}, "those_methods_agree_on_it": false, "notes": ["At charge +1, it settled outside the places or the bonding that were searched, and the values are for where it went.", "At charge +1, the film doesn't go back once the defect is undone, but in r²SCAN stays 0.53 eV over where it began.", "At charge 0, the program warns of unconfirmed_state in HSE06, DD-PBE0, HISS and relaxed HSE06.", "In the second form at −1, in r²SCAN, the highest filled level lies over the conduction edge or within 0.3 eV of it, so in a larger cell the band may take its electrons."], "note_on_the_runs": "A run of rough relaxations has up to four, with the time of all and the steps of the longest.", "run_times": ["rough r²SCAN relaxations of a search, in our DFT code, 59 runs (154 to 155 atoms): 61 to 2,135 s each on 4 vCPUs (AMD EPYC, Intel Xeon).", "relaxations with a learned potential, and not DFT, 2 runs (155 atoms): 6 to 7 s each on one shared H100.", "r²SCAN relaxation and single point, in our DFT code, 6 runs (154 to 155 atoms): 155 to 595 s each on 8 vCPUs (AMD EPYC, Intel Xeon).", "single points in HSE06, DD-PBE0, HISS, with the search for lower states, in our DFT code, 5 runs (154 to 155 atoms): 40 to 171 s each on one H100.", "HSE06 relaxation and single point, in our DFT code, 5 runs (154 to 155 atoms): 23 to 71 s each on one H100.", "r²SCAN force constants by finite differences, in our DFT code, 3 runs (155 atoms): 158 to 303 s each on 8 vCPUs (AMD EPYC).", "the molecule H₂ in each method, in our DFT code (2 atoms): 158 s on 8 vCPUs (AMD EPYC).", "single points in r²SCAN, HSE06, DD-PBE0, HISS, with the search for lower states, in our DFT code (154 atoms): 115 s on one H100.", "single points in HSE06, with the search for lower states, in our DFT code (154 atoms): 33 s on one H100."]}